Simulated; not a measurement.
{"material": "amorphous Si₉₅Y₅ oxynitride with 70% N", "nominal_atomic_percent": {"N": 41.58, "O": 17.82, "Si": 38.57, "Y": 2.03}, "how_its_cells_were_made": "The learned potential PET-MAD-S 1.6 cooled 6 melts of about 101 atoms (starting temperature 3700 to 4200 K) at 81 to 93 K/ps, with its pressure corrected to DFT's, to 45% of their starting temperature, and then to 300 K in a few ps. VASP, in r²SCAN+rVV10 without spin, then relaxed each glass's atoms and volume at 0 K. Springs kept the hot anions from pairing. So fast a quench leaves more disorder than a real glass has, and the composition may really crystallise or unmix.", "cell": "Number 2 of 5. One cell's values scatter about the glass's.", "atoms_in_the_cell": {"N": 42, "O": 18, "Si": 39, "Y": 2}, "structure": {"method": "A learned potential's quench, last relaxed in r²SCAN+rVV10 by our DFT code.", "cubic_cell_side_angstrom": 10.557, "positions_angstrom": {"N": [[9.37, 6.73, 1.75], [9.54, 1.84, 4.53], [4.98, 3.45, 7.13], [3.61, 5.51, 8.04], [1.91, 3.41, 7.53], [9.68, 0.74, 2.14], [7.3, 0.05, 4.92], [7.0, 2.15, 8.74], [8.1, 4.45, 8.18], [7.0, 7.88, 0.59], [3.6, 3.18, 9.75], [1.35, 6.68, 1.12], [6.16, 5.88, 5.63], [5.67, 8.82, 6.54], [0.81, 0.79, 6.76], [8.38, 10.44, 7.47], [5.23, 3.78, 1.61], [7.67, 4.89, 3.03], [3.05, 8.02, 7.5], [9.9, 9.76, 4.96], [7.4, 2.64, 6.0], [1.33, 5.91, 6.2], [9.6, 2.33, 7.94], [2.75, 4.75, 2.57], [1.24, 6.66, 8.87], [1.73, 2.3, 1.37], [1.14, 4.28, 0.1], [3.55, 5.79, 0.21], [1.52, 0.81, 3.7], [6.0, 4.79, 9.81], [9.65, 4.27, 5.75], [3.6, 2.15, 3.34], [7.88, 3.18, 0.62], [10.36, 4.16, 2.83], [1.37, 3.28, 4.83], [0.33, 9.02, 7.97], [7.38, 2.07, 2.82], [9.02, 6.84, 9.45], [3.38, 7.88, 2.14], [5.33, 4.18, 4.11], [9.49, 6.7, 7.08], [5.89, 6.95, 3.07]], "O": [[3.07, 9.85, 5.65], [7.83, 8.02, 5.46], [0.72, 9.1, 2.3], [2.83, 10.49, 8.17], [3.99, 7.75, 4.8], [6.9, 6.97, 7.86], [2.02, 9.07, 10.19], [5.49, 9.3, 2.72], [9.87, 8.59, 0.33], [4.5, 8.82, 10.35], [8.84, 0.87, 10.28], [3.18, 1.7, 5.97], [8.06, 8.82, 2.97], [1.18, 1.71, 9.41], [3.06, 10.55, 1.4], [3.42, 4.67, 5.52], [5.68, 0.76, 6.99], [9.81, 6.36, 4.27]], "Si": [[10.29, 3.34, 4.41], [10.3, 7.42, 8.43], [6.59, 7.38, 6.29], [6.19, 2.28, 7.22], [7.25, 3.68, 9.57], [10.08, 10.12, 6.73], [3.98, 8.64, 6.17], [8.29, 6.1, 8.14], [3.57, 3.82, 8.13], [3.31, 9.05, 0.8], [2.34, 6.45, 7.54], [2.49, 0.41, 6.65], [1.75, 5.82, 10.26], [8.44, 1.21, 8.68], [0.17, 7.8, 1.6], [7.8, 1.69, 4.53], [10.37, 0.5, 3.73], [4.17, 3.72, 2.95], [2.89, 6.3, 1.76], [1.25, 3.98, 1.87], [4.63, 4.33, 0.1], [8.31, 9.26, 4.5], [6.35, 5.56, 3.9], [2.07, 9.07, 8.51], [5.01, 4.54, 5.78], [8.59, 7.47, 0.39], [2.0, 2.83, 10.31], [6.78, 10.24, 6.52], [2.42, 1.99, 4.57], [4.59, 8.04, 3.31], [2.57, 1.19, 2.36], [0.72, 2.15, 7.84], [9.27, 5.53, 2.92], [6.94, 3.57, 2.06], [1.94, 4.32, 6.02], [10.21, 5.91, 5.79], [8.46, 1.68, 1.42], [6.71, 8.26, 2.2], [8.7, 3.43, 6.91]], "Y": [[5.26, 7.02, 9.51], [0.3, 10.55, 0.46]]}}, "density": {"method": "The volume that VASP's r²SCAN+rVV10 gave after the learned potential's quench.", "known_error": "It was 4% from the measured density (root mean square) in 45 oxide glasses and dense films.", "g_per_cm3": 3.03}, "thermal_conductivity": {"method": "Calculated by the harmonic theory of Allen and Feldman, in r²SCAN+rVV10 without spin, by our plane-wave PAW DFT code. That relaxed the cell's atoms again at its volume, to 0.003 eV/Å, and found its force constants by perturbation theory, at 500 eV and Γ. They were interpolated to 4×4×4 wavevectors, with the long-ranged forces of the Born charges. A mode's diffusivity sums its couplings to the others by the heat flux, and we gave that sum's delta function a Gaussian's standard deviation of 1.8 meV, which is four spacings of the lower half of the modes. The modes have Bose–Einstein statistics, and the structure is frozen at every temperature. Anharmonicity, the long free paths of sound waves, any electrons' heat and a film's interfaces are left out.", "known_error": "It usually reads low, and it failed its check on films. For about 55 bulk oxide glasses at room temperature, it gave a median 0.8 of the measured value, and 0.65 to 1.1 for eight in ten. About a quarter of those were measured as diffusivities, which we multiplied by our own heat capacities. For 19 oxide and nitride films the median was 0.8 too, but that range was 0.5 to 1.6, and it predicted the changes between one laboratory's films no better than assuming none. In–Zn and In–Ga–Zn oxides read 0.45 to 0.75, and no oxide of Hf or Zr could be checked. Other temperatures are nearly unchecked, and the cold values can be much lower still, as Si₃N₄'s was at 100 K.", "cautions": ["Some of these results are doubtful; see the notes after them."], "at_300_k_w_per_m_k": 1.17, "along_x_y_and_z_at_300_k_w_per_m_k": [1.19, 1.07, 1.24], "by_temperature_w_per_m_k": {"100 K": 0.434, "150 K": 0.695, "200 K": 0.896, "250 K": 1.05, "300 K": 1.17, "400 K": 1.33, "500 K": 1.43, "600 K": 1.49}, "notes_on_the_results": {"cautions": ["In this cell, halving or doubling the Gaussian changes the value at 100 K by 13%."]}}, "dielectric_response": {"method": "Perturbation theory in r²SCAN+rVV10 by our DFT code, on a shifted 2×2×2 mesh, with the ions' part from the harmonic modes at Γ. One soft mode can dominate that part in a cell.", "known_error": "These weren't themselves checked against measurements. In 356 oxide cells both constants were a median 2% above those of a method in VASP, whose static constant erred by about 25% against measured oxides. That one was 1.6 to 1.8 times too high for five of nine films with much La or Zr, and only 0.4 to 0.6 of the four highest measured constants, those of Nb₂O₅, SrTa₂O₆, LaLuO₃ and a bismuth borate.", "electronic_dielectric_constant": 3.6, "static_dielectric_constant": 7.98, "mean_born_charges_e": {"N": -2.32, "O": -1.97, "Si": 3.22, "Y": 3.79}}, "notes_on_the_results": {"remarks": ["One melt gave no relaxation. The relaxation stalled."]}, "run_times": ["r²SCAN+rVV10 relaxation, perturbation theory with a field and Allen–Feldman sums in our DFT code (101 atoms): 444 s on 16 vCPUs (AMD EPYC)."]}